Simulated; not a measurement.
{"material": "AlN with Be on 4.17% of the cation sites and Hf on 4.17% of the cation sites, stress-free", "series": ["AlN with 2 X on cation sites and 2 Hf on cation sites, in a cell of 48 formula units, stress-free: the element X changes", "AlN with 2 Be on cation sites and 2 X on cation sites, in a cell of 48 formula units, stress-free: the element X changes", "AlN with n Be on cation sites and n Hf on cation sites, in a cell of 48 formula units, stress-free: the number n changes"], "method": "Plane-wave PAW DFT in our DFT code, with static nuclei, in a neutral periodic cell of 48 formula units, Al44Be2Hf2N48. Structures were searched with the learned potential PET-MAD, which also proposed the steps, and relaxed on r²SCAN+rVV10's forces at the k-point (¼, ¼, ¼). Values in r²SCAN, PBEsol and LDA are each relaxed again in that functional, on its own lattice, and HSE06's are single points on the r²SCAN+rVV10 structures. Energies, gaps and charges are taken on four k-points that include Γ, after a search for lower electronic states, which also tries spin in the main method, and in the others if the gap is narrow. A gap is between the last filled and the first empty level there, a defect's included. The smooth cutoff is centred at 570 eV, or 510 eV in HSE06. The cell's size and c/a are free, and it keeps its hexagonal shape. The cations are in one fixed quasi-random arrangement. Coordinations are Hoppe's effective ones, with their weighted bond lengths. The dopants' and vacancies' sites aren't searched again in the reversed state, so it can differ in energy. Uniform reversal is a climbing elastic band on which the columns of atoms along c are held in step. The atoms are otherwise free. A barrier is its top over the starting state. That top wasn't tested for a second unstable direction, so a lower way may lie beside it. The polarisation is half the charge that a reversal moves along c, by Berry phases. Those phases, and the images' and the reversed state's energies, are at (¼, ¼, ¼). The steepest slope is the field along c at which the band's own path would run downhill throughout. Nothing is relaxed in a field, so it only estimates the intrinsic coercive field. Real films switch by nuclei and moving walls, at lower fields. The free path holds no atoms, and its barrier depends on the cell's size. It was searched with PET-MAD, on which its way between the saddles rests. The other methods have only the saddle that is highest in the main one.", "known_errors": ["The checks against measurements give mean differences, for r²SCAN+rVV10 unless another method is named. Our marks were set beforehand. A value's is in brackets, and changes between compositions or stresses have to be within 50% of their size, with 80% going the right way.", "The polarisation, against the remanent one of AlScN, AlBN, AlYN, AlGdN, GaScN and ZnMgO films: 7% off on 15 values (mark 10%); the changes are 37% off; 6 of 6 go the right way. This met our marks.", "The steepest slope of a uniform reversal's energy against its polarisation, in stress-free cells, against alloy films' coercive fields: 4.0 times as large on 9 values (mark 50%). This missed our marks. In clamped AlScN it's 6 times. Films switch by nuclei and moving walls.", "That slope's relative changes, against those of coercive fields: the changes are 39% off; 12 of 14 go the right way. This met our marks.", "Barriers have no measured values. Other dopants weren't checked, nor the effects of vacancies.", "VASP's r²SCAN+rVV10 differs by 1% on 6 barriers (of 228 meV per formula unit on average).", "In undoped crystals, on 24 barriers (of 409 meV per formula unit on average), the differences from the RPA are 3% for r²SCAN+rVV10, 4% for r²SCAN, 8% for PBEsol, 4% for LDA and 2% for HSE06.", "The free path is searched twice, the second time harder, and the lower sound one is kept. ", "Our DFT code warns that the Berry phases' mesh is coarse, but 2×2×4 k-points changed 7 polarisations by 0.2% at most.", "Another quasi-random arrangement of the dopants changed 12 uniform barriers by 4% on average, and 19 meV per formula unit at most."], "starting_state": {"r²SCAN+rVV10": {"a_A": 3.116, "c_A": 4.967, "c_over_a": 1.594, "mean_u": 0.3826, "least_and_most_buckling_of_a_column_A": [0.48, 0.64], "volume_per_cation_site_A3": 20.88, "by_element": {"Al": {"coordination": 4.0, "bond_A": 1.89, "bader_charge_e": 2.5}, "Be": {"coordination": 3.9, "bond_A": 1.834, "bader_charge_e": 1.73}, "Hf": {"coordination": 4.0, "bond_A": 2.027, "bader_charge_e": 2.33}, "N": {"coordination": 4.0, "bond_A": 1.892, "bader_charge_e": -2.46}}}, "gap_eV": {"r²SCAN+rVV10": 4.52, "HSE06": 5.31}}, "uniform_reversal": {"by the layered hexagonal structure": {"motion": "Each buckled layer flattens, and buckles the other way.", "barrier_meV_per_formula_unit": {"r²SCAN+rVV10": 202.2, "r²SCAN": 211.2, "PBEsol": 169.7, "LDA": 168.1, "HSE06": 199.5}, "polarisation_uC_per_cm2": {"r²SCAN+rVV10": 132.5, "r²SCAN": 132.3, "PBEsol": 131.3, "LDA": 133.4}, "steepest_slope_as_a_field_there_and_back_MV_per_cm": {"r²SCAN+rVV10": [26.9, 27.1], "r²SCAN": [27.6, 28.0], "PBEsol": [23.2, 23.1], "LDA": [23.6, 23.7]}, "reversed_state's_energy_meV_per_formula_unit": {"r²SCAN+rVV10": -0.4, "r²SCAN": -0.3, "PBEsol": -0.4, "LDA": -0.5}, "r²SCAN+rVV10": {"anions'_mean_travel_against_the_cations_A": 1.164, "effective_charge_of_an_anion_over_that_travel_e": -2.97, "images": {"charge_switched_uC_per_cm2": [0.0, 8.5, 19.6, 36.1, 59.0, 88.5, 117.5, 157.4, 193.7, 222.2, 242.5, 256.3, 265.0], "energy_meV_per_formula_unit": [0.0, 15.7, 53.6, 108.6, 163.3, 195.6, 200.1, 202.3, 183.4, 127.3, 62.2, 15.1, -0.4], "largest_force_left_eV_per_A": 0.08}}, "top": {"r²SCAN+rVV10": {"a_A": 3.281, "c_A": 4.233, "c_over_a": 1.29, "mean_u": 0.5205, "least_and_most_buckling_of_a_column_A": [-0.09, -0.07], "volume_per_cation_site_A3": 19.73, "by_element": {"Al": {"coordination": 4.4, "bond_A": 1.934, "bader_charge_e": 2.52}, "Be": {"coordination": 3.7, "bond_A": 1.853, "bader_charge_e": 1.75}, "Hf": {"coordination": 4.8, "bond_A": 2.061, "bader_charge_e": 2.36}, "N": {"coordination": 4.4, "bond_A": 1.936, "bader_charge_e": -2.48}}}, "gap_eV": {"r²SCAN+rVV10": 3.48, "HSE06": 4.29}}}}, "lowest_free_path_found": {"search": "PET-MAD relaxed 10 paths, towards 1 reversed state. The one that was kept, by its r²SCAN+rVV10 top, began as the route by the layered hexagonal structure, taken by single columns. It has 21 high summits in PET-MAD, of which r²SCAN+rVV10 refined 1.", "barrier_meV_per_formula_unit": {"r²SCAN+rVV10": 83.6, "r²SCAN": 80.3, "PBEsol": 81.5, "LDA": 84.6, "HSE06": 80.2}, "r²SCAN+rVV10": {"barrier_eV_per_cell": 4.01, "barrier_over_the_lowest_uniform_one": 0.41, "columns_at_the_top": {"under a fifth of the way": 7, "on their way": 1, "over four fifths of the way": 16}}, "top": {"r²SCAN+rVV10": {"a_A": 3.129, "c_A": 5.012, "c_over_a": 1.602, "mean_u": 0.5418, "least_and_most_buckling_of_a_column_A": [-0.66, 0.65], "volume_per_cation_site_A3": 21.25, "by_element": {"Al": {"coordination": 3.9, "bond_A": 1.885, "bader_charge_e": 2.5}, "Be": {"coordination": 4.0, "bond_A": 1.827, "bader_charge_e": 1.74}, "Hf": {"coordination": 3.9, "bond_A": 2.029, "bader_charge_e": 2.35}, "N": {"coordination": 3.9, "bond_A": 1.887, "bader_charge_e": -2.46}}}, "gap_eV": {"r²SCAN+rVV10": 4.0, "HSE06": 4.78}}}, "changes": {"from": "AlN, stress-free", "the barrier to uniform reversal by the layered hexagonal structure, in meV per formula unit": {"r²SCAN+rVV10": -24.0, "r²SCAN": -23.6, "PBEsol": -24.8, "LDA": -26.0, "HSE06": -24.1, "methods_agree_on_the_sign": "yes"}, "the barrier on the lowest free path found, in meV per formula unit": {"r²SCAN+rVV10": -11.4, "r²SCAN": -11.1, "PBEsol": -11.0, "LDA": -11.4, "HSE06": -11.8, "methods_agree_on_the_sign": "yes"}, "the polarisation that reverses by the layered hexagonal structure, in μC/cm²": {"r²SCAN+rVV10": -2.5, "r²SCAN": -2.4, "PBEsol": -2.5, "LDA": -2.6, "methods_agree_on_the_sign": "yes"}}, "r²SCAN+rVV10_structure_at_the_top_by_the_layered_hexagonal_structure": {"cell_A": [[9.843, 0.0, 0.0], [0.0, 11.365, 0.0], [0.0, 0.0, 8.467]], "fractional_positions": {"Al": "0.0017 0.9993 0.9648; 0.1680 0.2469 0.9647; 0.0004 0.1662 0.2149; 0.1641 0.4147 0.2064; 0.0026 0.0004 0.4662; 0.1659 0.2436 0.4664; 0.0000 0.1657 0.7160; 0.1643 0.4129 0.7255; 0.9979 0.5008 0.9642; 0.1645 0.7543 0.9639; 0.0045 0.6669 0.2161; 0.1686 0.9195 0.2205; 0.9973 0.4990 0.4668; 0.1668 0.7570 0.4671; 0.0028 0.6662 0.7150; 0.1717 0.9215 0.7103; 0.3328 0.0020 0.9741; 0.4986 0.2508 0.9589; 0.3337 0.1658 0.2197; 0.5023 0.4087 0.2166; 0.5004 0.2428 0.4704; 0.3342 0.1646 0.7113; 0.3381 0.4972 0.9603; 0.4984 0.7561 0.9561; 0.3289 0.6691 0.2063; 0.4955 0.9231 0.2219; 0.4954 0.7600 0.4753; 0.3323 0.6693 0.7251; 0.4953 0.9245 0.7097; 0.6655 0.9998 0.9651; 0.8331 0.2481 0.9649; 0.6662 0.1659 0.2147; 0.8350 0.4126 0.2141; 0.6657 0.0007 0.4661; 0.8339 0.2481 0.4659; 0.6660 0.1682 0.7160; 0.8336 0.4141 0.7166; 0.6626 0.4940 0.9502; 0.8363 0.7520 0.9555; 0.8358 0.9206 0.2159; 0.6686 0.4936 0.4800; 0.8377 0.7525 0.4758; 0.6642 0.6652 0.7129; 0.8332 0.9197 0.7150", "Be": "0.3317 0.0034 0.4561; 0.5040 0.4085 0.7120", "Hf": "0.3348 0.4984 0.4745; 0.6660 0.6657 0.2194", "N": "0.0004 0.0013 0.2266; 0.1658 0.2506 0.2257; 0.9987 0.1654 0.4763; 0.1563 0.4096 0.4798; 0.0010 0.9996 0.7252; 0.1662 0.2479 0.7263; 0.0001 0.1659 0.9756; 0.1658 0.4164 0.9724; 0.9995 0.4999 0.2246; 0.1669 0.7508 0.2261; 0.0026 0.6662 0.4768; 0.1725 0.9221 0.4728; 0.9993 0.5002 0.7272; 0.1660 0.7528 0.7258; 0.9998 0.6673 0.9751; 0.1648 0.9169 0.9788; 0.3315 0.0024 0.2137; 0.5005 0.2449 0.2289; 0.3320 0.1604 0.4744; 0.5091 0.4082 0.4657; 0.3331 0.0021 0.7384; 0.5000 0.2545 0.7217; 0.3341 0.1700 0.9772; 0.5011 0.4150 0.9853; 0.3314 0.5012 0.2201; 0.4884 0.7556 0.2293; 0.3326 0.6769 0.4815; 0.4939 0.9246 0.4731; 0.3376 0.4973 0.7302; 0.4998 0.7542 0.7229; 0.3337 0.6679 0.9705; 0.5017 0.9173 0.9793; 0.6681 0.9994 0.2263; 0.8340 0.2484 0.2246; 0.6695 0.1653 0.4770; 0.8351 0.4147 0.4780; 0.6660 0.0008 0.7255; 0.8342 0.2490 0.7270; 0.6660 0.1666 0.9744; 0.8318 0.4164 0.9736; 0.6691 0.4898 0.2310; 0.8439 0.7550 0.2295; 0.6652 0.6674 0.4814; 0.8339 0.9174 0.4775; 0.6611 0.4956 0.7201; 0.8337 0.7496 0.7224; 0.6659 0.6657 0.9676; 0.8335 0.9164 0.9743"}}, "run_times": ["one route's r²SCAN+rVV10 relaxations and elastic bands in our DFT code, with starts and steps from PET-MAD (96 atoms): 600 s on 8 vCPUs (Intel Xeon).", "a search for paths with PET-MAD, and its r²SCAN+rVV10 saddles in our DFT code, 2 runs (96 atoms): 2,750 to 4,636 s each on 16 vCPUs (Intel Xeon).", "r²SCAN+rVV10 single points in our DFT code, with a search for lower electronic states and Bader charges (96 atoms): 497 s on 8 vCPUs (AMD EPYC).", "the phases, bands and saddle relaxed again in r²SCAN, in our DFT code, with steps from PET-MAD (96 atoms): 350 s on 8 vCPUs (Intel Xeon).", "r²SCAN single points in our DFT code, with a search for lower electronic states (96 atoms): 439 s on 8 vCPUs (Intel Xeon).", "the phases, bands and saddle relaxed again in PBEsol, in our DFT code, with steps from PET-MAD (96 atoms): 377 s on 8 vCPUs (AMD EPYC).", "PBEsol single points in our DFT code, with a search for lower electronic states (96 atoms): 95 s on 8 vCPUs (Intel Xeon).", "the phases, bands and saddle relaxed again in LDA, in our DFT code, with steps from PET-MAD (96 atoms): 308 s on 8 vCPUs (AMD EPYC).", "LDA single points in our DFT code, with a search for lower electronic states (96 atoms): 51 s on 8 vCPUs (AMD EPYC).", "HSE06 single points in our DFT code, with a search for lower electronic states (96 atoms): 36 s on one H100.", "r²SCAN+rVV10 single points in our DFT code, with a search for lower electronic states and Berry phases (96 atoms): 621 s on 8 vCPUs (Intel Xeon).", "r²SCAN single points in our DFT code, with a search for lower electronic states and Berry phases (96 atoms): 552 s on 8 vCPUs (Intel Xeon).", "PBEsol single points in our DFT code, with a search for lower electronic states and Berry phases (96 atoms): 71 s on 8 vCPUs (AMD EPYC).", "LDA single points in our DFT code, with a search for lower electronic states and Berry phases (96 atoms): 115 s on 8 vCPUs (Intel Xeon)."]}